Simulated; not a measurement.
{"formula": "MgCuZn", "space_group": "P-4m2", "property": "orbital make-up of the electronic states", "method": {"name": "r²SCAN, with Löwdin's projections of the states", "program": "our DFT code", "known_error": "In our tests on 61 crystals, our DFT code and VASP agreed within 0.05 eV on a centre and 1 point on a share nine times in ten, but another choice of orbitals often changes a share by 10 to 60% of itself, and typically moves a centre by 0.1 eV, or by 0.3 for an early metal's d and 0.7 for a metal's p."}, "notes": ["Our DFT code projects the states on free atoms' orbitals, made orthogonal by Löwdin's method, and our own script averages over energy, so counts and shares are approximate.", "A shell's centre is the mean energy of the middle 80% of its filled states, over all its element's atoms, and its marks are the means around their 10% and 90% points. Its count includes its share of the bonds, so a formally empty shell has one too.", "In our tests against measurement (in arXiv:1505.05245 and arXiv:2007.11150), r²SCAN put the d states of Zn and Cd 1.6 to 3.2 eV too high.", "Energies are from the Fermi level, and states are counted down to −12 eV, or −17 for Zn 3d. A shell may have gaps between its marks, so its centre is a mean and needn't be a level. Weight in a distant band can pull a mark far out, and the centre too.", "Densities of states are of both spins, and are converged to about 5%, except beside narrow peaks and in dips. Those at the Fermi level are averaged over about 0.1 eV, so beside a steep edge they take in its tail."], "caution": "Some of these results are doubtful; see the notes after them.", "structure": {"cell": {"a": 5.029, "c": 7.069}, "sites": [["Mg", "1a", 0, 0, 0], ["Mg", "1c", 0.5, 0.5, 0.5], ["Mg", "2g", 0, 0.5, 0.2675], ["Cu", "4j", 0.247, 0, 0.3764], ["Zn", "4k", 0.2489, 0.5, 0.8689]], "relaxed_in": "r²SCAN", "starting_structure": "a calculated one from the Open Quantum Materials Database"}, "values": {"filled_shells": {"Cu 3d": {"electrons_per_atom": 9.8, "centre_eV": -3.16, "lower_mark_eV": -4.2, "upper_mark_eV": -2.2}, "Zn 3d": {"electrons_per_atom": 10.0, "centre_eV": -7.72, "lower_mark_eV": -8.2, "upper_mark_eV": -7.3}}, "states_at_the_fermi_level_per_eV_per_atom": 0.24, "mean_states_per_eV_per_atom_in_ranges_from_the_fermi_level": {"−1.5 to 0 eV": 0.35, "−0.3 to 0 eV": 0.34, "0 to 0.3 eV": 0.18, "0 to 1.5 eV": 0.22}, "shares_at_the_fermi_level_percent": {"Cu 3d": 9, "Zn 3d": 1, "the rest": 90}, "states_at_the_fermi_level_per_eV_per_atom_of_its_element": {"Cu 3d": 0.064, "Zn 3d": 0.005}}, "ground_state": {"method": "r²SCAN", "program": "our DFT code", "energy_above_hull_meV_per_atom": 25, "magnetic_order": "none"}, "notes_on_the_results": {"notes": ["Within 1.5 eV of the Fermi level the density of states, per eV and atom and averaged over about 0.1 eV, is highest (0.40) at −0.60 eV. Within 1.5 eV of the Fermi level it is lowest (0.16) at +0.20 eV.", "The rest of the states lies in shells that aren't named, such as most elements' outer s, or in no orbital, as between the atoms. At the Fermi level it is so large that the named shells are a poor description. Most metals' empty p shells aren't projected on, so their neighbours' counts and shares take in part of that weight.", "The remaining notes are on the crystal's structure and ground state.", "The crystal lies 25 meV per atom above another structure of this formula, one from the Materials Project in space group Imma."]}, "run_times": {"this_property": ["Our DFT code, r²SCAN single point with density of states (12 atoms, 245 k-points, 1,690-point k-mesh for the density of states): 23 s on 16 vCPUs (AMD EPYC)."]}}